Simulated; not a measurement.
{"formula": "MgAg", "space_group": "Pnma", "property": "orbital make-up of the electronic states", "method": {"name": "r²SCAN, with Löwdin's projections of the states", "program": "our DFT code", "known_error": "In our tests on 61 crystals, our DFT code and VASP agreed within 0.05 eV on a centre and 1 point on a share nine times in ten, but another choice of orbitals often changes a share by 10 to 60% of itself, and typically moves a centre by 0.1 eV, or by 0.3 for an early metal's d and 0.7 for a metal's p."}, "notes": ["Our DFT code projects the states on free atoms' orbitals, made orthogonal by Löwdin's method, and our own script averages over energy, so counts and shares are approximate.", "A shell's centre is the mean energy of the middle 80% of its filled states, over all its element's atoms, and its marks are the means around their 10% and 90% points. Its count includes its share of the bonds, so a formally empty shell has one too.", "Energies are from the Fermi level, and states are counted down to −12 eV. A shell may have gaps between its marks, so its centre is a mean and needn't be a level. Weight in a distant band can pull a mark far out, and the centre too.", "Densities of states are of both spins, and are converged to about 5%, except beside narrow peaks and in dips. Those at the Fermi level are averaged over about 0.1 eV, so beside a steep edge they take in its tail."], "caution": "Some of these results are doubtful; see the notes after them.", "structure": {"cell": {"a": 5.314, "b": 4.784, "c": 5.718}, "sites": [["Mg", "4c", 0.1198, 0.25, 0.1228], ["Ag", "4c", 0.0906, 0.25, 0.6282]], "relaxed_in": "r²SCAN", "starting_structure": "a calculated one from the Open Quantum Materials Database"}, "values": {"filled_shells": {"Ag 4d": {"electrons_per_atom": 9.9, "centre_eV": -5.32, "lower_mark_eV": -6.1, "upper_mark_eV": -4.5}}, "states_at_the_fermi_level_per_eV_per_atom": 0.31, "mean_states_per_eV_per_atom_in_ranges_from_the_fermi_level": {"−1.5 to 0 eV": 0.3, "−0.3 to 0 eV": 0.29, "0 to 0.3 eV": 0.3, "0 to 1.5 eV": 0.27}, "shares_at_the_fermi_level_percent": {"Ag 4d": 5, "the rest": 95}, "states_at_the_fermi_level_per_eV_per_atom_of_its_element": {"Ag 4d": 0.028}}, "ground_state": {"method": "r²SCAN", "program": "our DFT code", "energy_above_hull_meV_per_atom": 42, "magnetic_order": "none"}, "notes_on_the_results": {"notes": ["Within 1.5 eV of the Fermi level the density of states, per eV and atom and averaged over about 0.1 eV, is highest (0.32) at −0.60 eV. Within 1.5 eV of the Fermi level it is lowest (0.20) at the upper end of that range.", "The rest of the states lies in shells that aren't named, such as most elements' outer s, or in no orbital, as between the atoms. At the Fermi level it is so large that the named shells are a poor description. Most metals' empty p shells aren't projected on, so their neighbours' counts and shares take in part of that weight.", "The remaining notes are on the crystal's structure and ground state.", "The crystal lies 42 meV per atom above another structure of this formula, a measured one (COD 1509456) in space group Pm-3m."]}, "run_times": {"this_property": ["Our DFT code, r²SCAN single point with density of states (8 atoms, 336 k-points, 2,184-point k-mesh for the density of states): 30 s on 16 vCPUs (Intel Xeon)."]}}